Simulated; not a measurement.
{"material": "ScGa₂ on AlN(0001)", "family": "contacts to nitride semiconductors", "design": {"semiconductor": "AlN", "face": "(0001)", "contact": "ScGa2"}, "name": "ScGa₂ on AlN(0001)", "semiconductor": "AlN", "semiconductor_face": "(0001)", "contact": "ScGa2", "contact_structure": "relaxed from COD 1523235", "contact_space_group": "Imma", "spin": "none, so any magnetic order is left out", "terminating_element": null, "segregated_element": null, "method": "Periodic cells of alternating semiconductor and contact, each with two interfaces and its own orientation of the contact, which takes the strain. The learned potential PET-MAD chose each cell's endings and arrangement. Our DFT code then relaxed all but the semiconductor's middle in r²SCAN (PAW, 480 eV). A barrier joins r²SCAN's Fermi level to the bulk's HSE06 band edges through the electrostatic potential in that middle, with spin–orbit coupling in the valence edge. It is the named face's, and the interface energy is the mean of that face's and the opposite one's. The interface energy is against the bulk semiconductor and the strained contact, whose strain energy is the learned potential's, at the chemical potentials given, which are in the middle of any range that is left free, and against the pure element for any added atoms. That with no reservoir has each cell at the potentials that favour it least, of those that the two crystals allow. A relaxation has settled once its forces are under 0.12 eV/Å and the next step promises under 0.03 eV, or once they are under 0.35 eV/Å and two steps have gained under 0.03 eV.", "check_against_measurements": {"summary": "This method failed its comparison with measurements on such contacts. Against published electron barriers of 13 contacts on GaN and AlN, it was 1.16 eV off (root mean square), though studies of n-type and p-type layers differ by more than that among themselves. Within one study, the difference between two contacts was 1.00 eV off, which is worse than the 0.42 eV of predicting none. AlGaN₂, BN, most compounds and interface energies are unchecked. That comparison came before the search was made to favour stoichiometric faces, and a rerun of most of its cases was still worse than predicting none. The calculated gaps of GaN and AlN are 3.15 and 5.61 eV, against a measured 3.43 (Liu et al., MRS Proceedings) and 6.02 (Physical Review B 82, 075208, 2010). So these values are this method's, and aren't known to be a real contact's.", "properties": {}}, "notes": ["on this polar face the barrier is rough, as the potential's slope in the semiconductor's middle is followed in a straight line to the face", "every interface is clean and at 0 K; the search lets the outer 3 to 4 Å of each crystal mix, which for a reactive metal can take up most or all of the contact, as that may be only 11 Å thick", "the search is short and can miss the lowest arrangement, and the barriers have no image lowering or band bending", "the k-mesh is shifted to leave out the zone's centre, so states at a band's very edge aren't sampled; a negative barrier means that the Fermi level lies in the band, and its size is rough", "VASP supplied the band edges' small steps from the k-mesh to the true extrema, and the spin–orbit shift", "in choosing the cells, any more or less N than a stoichiometric face has was priced at whichever end of the semiconductor's range of chemical potentials favours it least", "the search could add or remove outer atoms, so the element that meets the contact needn't be the one that usually ends this face"], "electron_barrier_eV": 2.32, "hole_barrier_eV": 3.29, "hse06_band_gap_eV": 5.61, "interface_energy_J_per_m2": 1.58, "interface_energy_with_no_reservoir_J_per_m2": 2.0, "values_are": "means over the cells", "cells_without_a_result": 0, "barrier_standard_error_eV": 0.14, "barrier_standard_error_is": "from the 0.27 eV by which such a contact's cells usually scatter", "chemical_potentials_against_the_elements_eV": {"Al": -1.63, "N": -1.63, "Sc": -0.96, "Ga": -0.48}, "cells": [{"contact_face": "(011)", "contact_strains_percent": [2.8, -3.1], "area_angstrom2": 41.8, "formula": "Al45Ga18N45Sc12", "electron_barrier_eV": 2.27, "hole_barrier_eV": 3.34, "interface_energy_J_per_m2": 1.66, "rough_electron_barrier_at_the_opposite_face_eV": 1.83, "k_mesh": [6, 4, 1], "largest_force_eV_per_angstrom": 0.114, "relaxation_settled": true, "thickest_mixed_layer_angstrom": 0.0, "contact_atoms": 30, "contact_atoms_over_3.6_angstrom_from_the_semiconductors": 18, "structure_from_the_learned_potential": {"lattice_angstrom": [[0.0, 5.38, 0.0], [-7.765, -2.69, 0.0], [0.602, 0.646, 35.699]], "species": ["Ga", "Sc", "Sc", "Ga", "Ga", "Ga", "Ga", "Ga", "Ga", "Sc", "Sc", "Sc", "N", "N", "N", "N", "N", "Al", "Al", "Al", "Al", "Al", "N", "N", "N", "N", "N", "Al", "Al", "Al", "Al", "Al", "N", "N", "N", "N", "N", "Al", "Al", "Al", "Al", "Al", "N", "N", "N", "N", "N", "Al", "Al", "Al", "Al", "Al", "N", "N", "N", "N", "N", "Al", "Al", "Al", "Al", "Al", "N", "N", "N", "N", "N", "Al", "Al", "Al", "Al", "Al", "N", "N", "N", "N", "N", "Al", "Al", "Al", "Al", "Al", "N", "N", "N", "N", "N", "Al", "Al", "Al", "Al", "Al", "N", "N", "N", "N", "N", "Al", "Al", "Al", "Al", "Al", "Ga", "Ga", "Sc", "Ga", "Sc", "Sc", "Ga", "Sc", "Ga", "Sc", "Ga", "Ga", "Ga", "Ga", "Ga", "Ga", "Sc", "Sc"], "cartesian_positions_angstrom": [[-5.704, 0.881, -15.44], [-4.632, 3.606, -15.448], [-0.751, 4.979, -15.352], [-1.781, 2.329, -15.307], [-3.381, 0.64, -14.489], [-7.29, -0.644, -14.156], [-6.438, 2.45, -13.52], [-2.474, 3.89, -13.339], [-4.27, 2.44, -12.356], [-5.076, -0.221, -12.363], [-1.76, 0.903, -12.008], [-0.126, 3.635, -11.785], [-6.226, 0.02, -10.406], [-0.093, 5.294, -10.352], [-1.482, 2.615, -10.343], [-3.114, 0.056, -10.336], [-4.634, 2.762, -10.278], [-6.18, 1.83, -9.705], [-7.716, -0.987, -9.659], [-3.116, 1.829, -9.652], [-4.64, -0.851, -9.647], [-1.648, 4.438, -9.625], [-6.211, 1.796, -7.821], [-7.749, -0.916, -7.795], [-4.662, -0.878, -7.785], [-3.101, 1.802, -7.779], [-1.57, 4.467, -7.771], [-6.214, 0.008, -7.166], [-4.662, 2.698, -7.169], [-7.764, 2.675, -7.168], [-1.544, 2.674, -7.156], [-3.111, 0.009, -7.15], [-6.214, 0.003, -5.288], [-3.107, 0.001, -5.278], [-4.662, 2.691, -5.29], [0.0, -0.004, -5.29], [-1.549, 2.685, -5.282], [0.002, 1.79, -4.668], [-4.661, -0.896, -4.669], [-6.212, 1.793, -4.668], [-1.553, 4.48, -4.669], [-3.107, 1.795, -4.668], [0.0, 1.793, -2.781], [-4.659, -0.897, -2.781], [-6.212, 1.793, -2.781], [-1.553, 4.483, -2.781], [-3.106, 1.793, -2.781], [-6.212, 0.0, -2.193], [-3.106, 0.0, -2.193], [-4.659, 2.69, -2.193], [0.0, 0.0, -2.193], [-1.553, 2.69, -2.193], [-6.212, 0.0, -0.294], [-3.106, 0.0, -0.294], [-4.659, 2.69, -0.294], [0.0, 0.0, -0.294], [-1.553, 2.69, -0.294], [0.0, 1.793, 0.294], [-4.659, -0.897, 0.294], [-6.212, 1.793, 0.294], [-1.553, 4.483, 0.294], [-3.106, 1.793, 0.294], [0.0, 1.793, 2.193], [-4.659, -0.897, 2.193], [-6.212, 1.793, 2.193], [-1.553, 4.483, 2.193], [-3.106, 1.793, 2.193], [-6.212, 0.0, 2.781], [-3.106, 0.0, 2.781], [-4.659, 2.69, 2.781], [0.0, 0.0, 2.781], [-1.553, 2.69, 2.781], [-6.216, 0.001, 4.698], [-3.102, -0.002, 4.692], [-4.661, 2.686, 4.684], [0.0, 0.003, 4.69], [-1.551, 2.692, 4.693], [-0.005, 1.791, 5.27], [-4.658, -0.902, 5.248], [-6.215, 1.798, 5.262], [-1.546, 4.485, 5.264], [-3.106, 1.796, 5.253], [-4.657, -0.909, 7.155], [-3.107, 1.798, 7.164], [-6.217, 1.803, 7.186], [-1.537, 4.49, 7.19], [-0.01, 1.789, 7.205], [-3.111, 0.001, 7.704], [-6.2, -0.0, 7.706], [-4.654, 2.685, 7.736], [-1.57, 2.699, 7.741], [-7.758, 2.691, 7.774], [-3.131, -0.01, 9.597], [-6.184, -0.008, 9.606], [-4.647, 2.67, 9.674], [-1.585, 2.716, 9.682], [-7.747, -2.674, 9.785], [0.0, 1.87, 10.2], [-4.651, -0.916, 10.228], [-1.6, 4.512, 10.274], [-3.11, 1.756, 10.278], [-6.165, 1.745, 10.28], [-2.586, 0.292, 12.501], [-6.911, 0.172, 12.534], [-7.621, -2.484, 12.597], [-4.694, -1.144, 12.964], [-1.828, 2.947, 13.133], [-4.84, 1.609, 13.376], [-7.429, 1.654, 15.035], [-6.305, -1.114, 15.288], [-3.55, 3.063, 15.367], [-2.389, 0.263, 15.309], [-5.145, 1.359, 16.243], [-1.172, 2.723, 16.199], [-4.202, -0.715, 17.357], [-0.317, 0.614, 17.379], [-5.764, 2.96, 18.258], [-1.862, 4.308, 18.279], [-6.846, 0.305, 18.361], [-2.92, 1.66, 18.341]]}, "structure_relaxed_in_r2scan": {"lattice_angstrom": [[0.0, 5.38, 0.0], [-7.765, -2.69, 0.0], [0.61, 0.643, 35.795]], "species": ["Ga", "Sc", "Sc", "Ga", "Ga", "Ga", "Ga", "Ga", "Ga", "Sc", "Sc", "Sc", "N", "N", "N", "N", "N", "Al", "Al", "Al", "Al", "Al", "N", "N", "N", "N", "N", "Al", "Al", "Al", "Al", "Al", "N", "N", "N", "N", "N", "Al", "Al", "Al", "Al", "Al", "N", "N", "N", "N", "N", "Al", "Al", "Al", "Al", "Al", "N", "N", "N", "N", "N", "Al", "Al", "Al", "Al", "Al", "N", "N", "N", "N", "N", "Al", "Al", "Al", "Al", "Al", "N", "N", "N", "N", "N", "Al", "Al", "Al", "Al", "Al", "N", "N", "N", "N", "N", "Al", "Al", "Al", "Al", "Al", "N", "N", "N", "N", "N", "Al", "Al", "Al", "Al", "Al", "Ga", "Ga", "Sc", "Ga", "Sc", "Sc", "Ga", "Sc", "Ga", "Sc", "Ga", "Ga", "Ga", "Ga", "Ga", "Ga", "Sc", "Sc"], "cartesian_positions_angstrom": [[-5.712, 0.854, -15.44], [-4.642, 3.566, -15.466], [-0.721, 4.94, -15.393], [-1.792, 2.293, -15.282], [-3.368, 0.53, -14.59], [-7.304, -0.666, -14.131], [-6.43, 2.445, -13.504], [-2.462, 3.858, -13.329], [-4.242, 2.381, -12.366], [-5.043, -0.261, -12.346], [-1.773, 0.942, -12.113], [-0.122, 3.64, -11.769], [-6.223, 0.024, -10.364], [-0.085, 5.298, -10.306], [-1.48, 2.629, -10.294], [-3.125, 0.05, -10.265], [-4.642, 2.773, -10.21], [-6.176, 1.833, -9.696], [-7.724, -0.984, -9.659], [-3.116, 1.828, -9.662], [-4.645, -0.847, -9.618], [-1.651, 4.453, -9.624], [-6.214, 1.794, -7.783], [-7.747, -0.916, -7.766], [-4.666, -0.872, -7.737], [-3.099, 1.804, -7.751], [-1.568, 4.469, -7.742], [-6.217, 0.01, -7.162], [-4.659, 2.699, -7.18], [-7.765, 2.674, -7.172], [-1.545, 2.676, -7.166], [-3.108, 0.014, -7.157], [-6.216, 0.003, -5.267], [-3.104, 0.002, -5.261], [-4.662, 2.691, -5.274], [0.0, -0.002, -5.273], [-1.549, 2.685, -5.268], [0.001, 1.791, -4.678], [-4.66, -0.895, -4.682], [-6.212, 1.795, -4.678], [-1.552, 4.48, -4.68], [-3.108, 1.796, -4.681], [0.0, 1.793, -2.781], [-4.659, -0.897, -2.781], [-6.212, 1.793, -2.781], [-1.553, 4.483, -2.781], [-3.106, 1.793, -2.781], [-6.212, 0.0, -2.193], [-3.106, 0.0, -2.193], [-4.659, 2.69, -2.193], [0.0, 0.0, -2.193], [-1.553, 2.69, -2.193], [-6.212, 0.0, -0.294], [-3.106, 0.0, -0.294], [-4.659, 2.69, -0.294], [0.0, 0.0, -0.294], [-1.553, 2.69, -0.294], [0.0, 1.793, 0.294], [-4.659, -0.897, 0.294], [-6.212, 1.793, 0.294], [-1.553, 4.483, 0.294], [-3.106, 1.793, 0.294], [0.0, 1.793, 2.193], [-4.659, -0.897, 2.193], [-6.212, 1.793, 2.193], [-1.553, 4.483, 2.193], [-3.106, 1.793, 2.193], [-6.212, 0.0, 2.781], [-3.106, 0.0, 2.781], [-4.659, 2.69, 2.781], [0.0, 0.0, 2.781], [-1.553, 2.69, 2.781], [-6.215, 0.001, 4.685], [-3.102, -0.002, 4.679], [-4.661, 2.685, 4.673], [0.0, 0.004, 4.676], [-1.55, 2.692, 4.682], [-0.003, 1.79, 5.283], [-4.658, -0.902, 5.262], [-6.217, 1.799, 5.276], [-1.544, 4.485, 5.278], [-3.106, 1.794, 5.266], [-4.656, -0.91, 7.152], [-3.106, 1.795, 7.159], [-6.218, 1.803, 7.18], [-1.536, 4.489, 7.182], [-0.008, 1.788, 7.194], [-3.109, -0.002, 7.735], [-6.201, 0.0, 7.731], [-4.654, 2.682, 7.766], [-1.567, 2.698, 7.763], [-7.758, 2.692, 7.807], [-3.126, -0.014, 9.605], [-6.187, -0.004, 9.605], [-4.646, 2.665, 9.67], [-1.579, 2.714, 9.666], [-7.748, -2.673, 9.775], [-0.001, 1.877, 10.233], [-4.658, -0.92, 10.266], [-1.596, 4.504, 10.314], [-3.101, 1.756, 10.299], [-6.163, 1.747, 10.324], [-2.599, 0.333, 12.534], [-6.953, 0.174, 12.56], [-7.664, -2.488, 12.625], [-4.698, -1.112, 12.936], [-1.832, 2.956, 13.216], [-4.87, 1.634, 13.445], [-7.443, 1.665, 15.065], [-6.301, -1.116, 15.288], [-3.524, 3.007, 15.452], [-2.394, 0.25, 15.312], [-5.156, 1.331, 16.286], [-1.153, 2.704, 16.262], [-4.197, -0.742, 17.429], [-0.308, 0.578, 17.451], [-5.758, 2.935, 18.324], [-1.847, 4.262, 18.348], [-6.856, 0.276, 18.431], [-2.919, 1.631, 18.392]]}}, {"contact_face": "(101)", "contact_strains_percent": [3.3, -3.2], "area_angstrom2": 58.5, "formula": "Al63Ga28N63Sc16", "electron_barrier_eV": 2.25, "hole_barrier_eV": 3.36, "interface_energy_J_per_m2": 1.61, "rough_electron_barrier_at_the_opposite_face_eV": 2.74, "k_mesh": [6, 4, 1], "largest_force_eV_per_angstrom": 0.113, "relaxation_settled": true, "thickest_mixed_layer_angstrom": 0.0, "contact_atoms": 44, "contact_atoms_over_3.6_angstrom_from_the_semiconductors": 30, "structure_from_the_learned_potential": {"lattice_angstrom": [[0.0, 5.38, 0.0], [-10.871, -2.69, 0.0], [-3.155, 1.36, 36.81]], "species": ["Ga", "Ga", "Ga", "Ga", "Ga", "Ga", "Ga", "Ga", "Sc", "Sc", "Sc", "Sc", "N", "N", "N", "N", "N", "N", "N", "Al", "Al", "Al", "Al", "Al", "Al", "Al", "N", "N", "N", "N", "N", "N", "N", "Al", "Al", "Al", "Al", "Al", "Al", "Al", "N", "N", "N", "N", "N", "N", "N", "Al", "Al", "Al", "Al", "Al", "Al", "Al", "N", "N", "N", "N", "N", "N", "N", "Al", "Al", "Al", "Al", "Al", "Al", "Al", "N", "N", "N", "N", "N", "N", "N", "Al", "Al", "Al", "Al", "Al", "Al", "Al", "N", "N", "N", "N", "N", "N", "N", "Al", "Al", "Al", "Al", "Al", "Al", "Al", "N", "N", "N", "N", "N", "N", "N", "Al", "Al", "Al", "Al", "Al", "Al", "Al", "N", "N", "N", "N", "N", "N", "N", "Al", "Al", "Al", "Al", "Al", "Al", "Al", "N", "N", "N", "N", "N", "N", "N", "Al", "Al", "Al", "Al", "Al", "Al", "Al", "Ga", "Ga", "Ga", "Ga", "Sc", "Sc", "Sc", "Sc", "Ga", "Ga", "Ga", "Ga", "Ga", "Ga", "Ga", "Ga", "Sc", "Sc", "Sc", "Sc", "Ga", "Ga", "Ga", "Ga", "Ga", "Ga", "Ga", "Ga", "Sc", "Sc", "Sc", "Sc"], "cartesian_positions_angstrom": [[-5.263, 2.425, -14.579], [-7.49, 0.618, -14.578], [-10.742, -1.748, -14.519], [-2.133, 4.747, -14.431], [-0.551, 3.117, -13.334], [-9.293, 1.928, -13.337], [-3.971, 0.736, -13.295], [-6.046, -0.962, -13.192], [-8.989, -0.722, -12.316], [-3.489, 3.454, -12.06], [-6.671, 1.823, -11.976], [-1.469, 0.82, -11.788], [-3.039, -0.118, -10.388], [-1.641, 2.531, -10.352], [-0.07, 0.01, -10.352], [-4.679, 2.727, -10.335], [-9.289, -0.04, -10.317], [-7.682, 2.735, -10.291], [-6.222, 0.185, -10.227], [-9.309, 1.811, -9.818], [-4.714, -0.823, -9.71], [-1.536, 4.338, -9.671], [-3.191, 1.7, -9.657], [-7.697, -0.842, -9.652], [-10.838, -0.906, -9.656], [-6.177, 1.878, -9.468], [-9.315, 1.802, -7.859], [-4.66, -0.891, -7.802], [-1.552, 4.438, -7.797], [-3.129, 1.763, -7.784], [-0.001, 1.789, -7.789], [-7.755, -0.881, -7.764], [-6.203, 1.829, -7.651], [-10.864, 2.67, -7.204], [-9.315, 0.021, -7.196], [-3.102, -0.027, -7.172], [-1.559, 2.658, -7.169], [-7.799, 2.71, -7.156], [-6.207, 0.002, -7.143], [-4.639, 2.713, -7.126], [-9.322, 0.006, -5.296], [-6.208, -0.004, -5.264], [-7.781, 2.694, -5.271], [-3.101, -0.007, -5.286], [-4.646, 2.696, -5.256], [-0.001, -0.006, -5.304], [-1.554, 2.68, -5.285], [0.004, 1.787, -4.684], [-7.771, -0.892, -4.674], [-9.324, 1.792, -4.673], [-4.655, -0.893, -4.661], [-6.217, 1.798, -4.678], [-1.549, 4.476, -4.679], [-3.101, 1.786, -4.668], [0.0, 1.793, -2.781], [-7.765, -0.897, -2.781], [-9.318, 1.793, -2.781], [-4.659, -0.897, -2.781], [-6.212, 1.793, -2.781], [-1.553, 4.483, -2.781], [-3.106, 1.793, -2.781], [-9.318, 0.0, -2.193], [-6.212, 0.0, -2.193], [-7.765, 2.69, -2.193], [-3.106, 0.0, -2.193], [-4.659, 2.69, -2.193], [0.0, 0.0, -2.193], [-1.553, 2.69, -2.193], [-9.318, 0.0, -0.294], [-6.212, 0.0, -0.294], [-7.765, 2.69, -0.294], [-3.106, 0.0, -0.294], [-4.659, 2.69, -0.294], [0.0, 0.0, -0.294], [-1.553, 2.69, -0.294], [0.0, 1.793, 0.294], [-7.765, -0.897, 0.294], [-9.318, 1.793, 0.294], [-4.659, -0.897, 0.294], [-6.212, 1.793, 0.294], [-1.553, 4.483, 0.294], [-3.106, 1.793, 0.294], [0.0, 1.793, 2.193], [-7.765, -0.897, 2.193], [-9.318, 1.793, 2.193], [-4.659, -0.897, 2.193], [-6.212, 1.793, 2.193], [-1.553, 4.483, 2.193], [-3.106, 1.793, 2.193], [-9.318, 0.0, 2.781], [-6.212, 0.0, 2.781], [-7.765, 2.69, 2.781], [-3.106, 0.0, 2.781], [-4.659, 2.69, 2.781], [0.0, 0.0, 2.781], [-1.553, 2.69, 2.781], [-9.314, 0.001, 4.688], [-6.21, -0.003, 4.698], [-7.764, 2.689, 4.689], [-3.11, 0.0, 4.692], [-4.66, 2.691, 4.692], [0.001, 0.001, 4.685], [-1.557, 2.69, 4.694], [0.002, 1.795, 5.25], [-7.765, -0.9, 5.262], [-9.317, 1.795, 5.257], [-4.657, -0.901, 5.271], [-6.211, 1.794, 5.26], [-1.553, 4.489, 5.253], [-3.113, 1.792, 5.264], [-10.867, -0.888, 7.161], [-1.546, 4.496, 7.167], [-6.21, 1.794, 7.177], [-9.321, 1.797, 7.175], [-7.768, -0.905, 7.184], [-3.115, 1.789, 7.19], [-4.652, -0.906, 7.205], [-1.552, 2.7, 7.7], [-6.217, 0.002, 7.73], [-9.319, 0.007, 7.729], [-10.868, -2.672, 7.727], [-7.764, 2.676, 7.745], [-3.093, -0.005, 7.75], [-4.668, 2.677, 7.764], [-1.556, 2.713, 9.602], [-6.227, -0.003, 9.64], [-9.318, 0.014, 9.665], [-0.0, 0.054, 9.663], [-7.77, 2.652, 9.679], [-3.074, -0.018, 9.701], [-4.67, 2.666, 9.732], [-7.777, -0.908, 10.211], [-4.652, -0.897, 10.224], [-3.088, 1.787, 10.246], [-0.02, 1.848, 10.234], [-1.509, 4.474, 10.257], [-9.348, 1.809, 10.278], [-6.221, 1.76, 10.345], [-10.658, 1.054, 12.501], [-1.926, 2.202, 12.502], [-5.368, -0.085, 12.513], [-7.4, 3.569, 12.588], [-4.725, 2.523, 13.386], [-10.146, -1.659, 13.556], [-7.902, 0.968, 13.842], [-2.448, -0.417, 13.874], [-10.786, 1.228, 14.967], [-2.134, 2.286, 14.966], [-5.288, -0.055, 14.966], [-7.547, -1.707, 15.026], [-6.114, 2.008, 16.134], [-0.707, 0.631, 16.127], [-3.915, 3.636, 16.132], [-9.35, -0.387, 16.144], [-3.541, 0.938, 17.189], [-8.97, 2.289, 17.166], [-1.346, 3.52, 17.568], [-6.751, -0.48, 17.57], [-0.95, 0.824, 18.593], [-6.354, 2.19, 18.615], [-9.617, -0.211, 18.602], [-4.181, 3.831, 18.621], [-4.972, 0.539, 19.856], [-10.38, 1.886, 19.763], [-2.759, 2.163, 19.788], [-8.163, -1.83, 19.76], [-2.374, -0.534, 20.746], [-7.828, 0.872, 20.763], [-0.159, 2.017, 21.205], [-5.59, 3.415, 21.276]]}, "structure_relaxed_in_r2scan": {"lattice_angstrom": [[0.0, 5.38, 0.0], [-10.871, -2.69, 0.0], [-3.143, 1.345, 36.787]], "species": ["Ga", "Ga", "Ga", "Ga", "Ga", "Ga", "Ga", "Ga", "Sc", "Sc", "Sc", "Sc", "N", "N", "N", "N", "N", "N", "N", "Al", "Al", "Al", "Al", "Al", "Al", "Al", "N", "N", "N", "N", "N", "N", "N", "Al", "Al", "Al", "Al", "Al", "Al", "Al", "N", "N", "N", "N", "N", "N", "N", "Al", "Al", "Al", "Al", "Al", "Al", "Al", "N", "N", "N", "N", "N", "N", "N", "Al", "Al", "Al", "Al", "Al", "Al", "Al", "N", "N", "N", "N", "N", "N", "N", "Al", "Al", "Al", "Al", "Al", "Al", "Al", "N", "N", "N", "N", "N", "N", "N", "Al", "Al", "Al", "Al", "Al", "Al", "Al", "N", "N", "N", "N", "N", "N", "N", "Al", "Al", "Al", "Al", "Al", "Al", "Al", "N", "N", "N", "N", "N", "N", "N", "Al", "Al", "Al", "Al", "Al", "Al", "Al", "N", "N", "N", "N", "N", "N", "N", "Al", "Al", "Al", "Al", "Al", "Al", "Al", "Ga", "Ga", "Ga", "Ga", "Sc", "Sc", "Sc", "Sc", "Ga", "Ga", "Ga", "Ga", "Ga", "Ga", "Ga", "Ga", "Sc", "Sc", "Sc", "Sc", "Ga", "Ga", "Ga", "Ga", "Ga", "Ga", "Ga", "Ga", "Sc", "Sc", "Sc", "Sc"], "cartesian_positions_angstrom": [[-5.267, 2.43, -14.573], [-7.468, 0.674, -14.581], [-10.744, -1.727, -14.52], [-2.124, 4.764, -14.437], [-0.566, 3.139, -13.334], [-9.284, 1.968, -13.328], [-3.97, 0.751, -13.28], [-6.075, -0.929, -13.207], [-9.006, -0.66, -12.327], [-3.522, 3.462, -12.096], [-6.674, 1.869, -12.005], [-1.46, 0.826, -11.802], [-3.044, -0.104, -10.341], [-1.632, 2.55, -10.305], [-0.071, 0.014, -10.308], [-4.677, 2.727, -10.3], [-9.295, -0.041, -10.29], [-7.683, 2.728, -10.256], [-6.216, 0.169, -10.161], [-9.307, 1.812, -9.832], [-4.708, -0.83, -9.701], [-1.542, 4.351, -9.666], [-3.182, 1.713, -9.66], [-7.7, -0.848, -9.652], [-10.845, -0.9, -9.652], [-6.175, 1.87, -9.469], [-9.316, 1.8, -7.838], [-4.654, -0.895, -7.77], [-1.551, 4.444, -7.77], [-3.127, 1.764, -7.76], [-0.001, 1.791, -7.764], [-7.761, -0.885, -7.742], [-6.204, 1.831, -7.633], [-10.861, 2.672, -7.211], [-9.315, 0.022, -7.2], [-3.102, -0.024, -7.174], [-1.56, 2.66, -7.175], [-7.799, 2.707, -7.164], [-6.207, 0.001, -7.161], [-4.64, 2.711, -7.129], [-9.321, 0.008, -5.284], [-6.208, -0.004, -5.258], [-7.781, 2.693, -5.26], [-3.1, -0.006, -5.272], [-4.645, 2.697, -5.243], [-0.001, -0.004, -5.292], [-1.555, 2.68, -5.275], [0.004, 1.788, -4.693], [-7.77, -0.892, -4.686], [-9.325, 1.793, -4.682], [-4.656, -0.892, -4.671], [-6.216, 1.797, -4.69], [-1.548, 4.476, -4.688], [-3.101, 1.786, -4.675], [0.0, 1.793, -2.781], [-7.765, -0.897, -2.781], [-9.318, 1.793, -2.781], [-4.659, -0.897, -2.781], [-6.212, 1.793, -2.781], [-1.553, 4.483, -2.781], [-3.106, 1.793, -2.781], [-9.318, 0.0, -2.193], [-6.212, 0.0, -2.193], [-7.765, 2.69, -2.193], [-3.106, 0.0, -2.193], [-4.659, 2.69, -2.193], [0.0, 0.0, -2.193], [-1.553, 2.69, -2.193], [-9.318, 0.0, -0.294], [-6.212, 0.0, -0.294], [-7.765, 2.69, -0.294], [-3.106, 0.0, -0.294], [-4.659, 2.69, -0.294], [0.0, 0.0, -0.294], [-1.553, 2.69, -0.294], [0.0, 1.793, 0.294], [-7.765, -0.897, 0.294], [-9.318, 1.793, 0.294], [-4.659, -0.897, 0.294], [-6.212, 1.793, 0.294], [-1.553, 4.483, 0.294], [-3.106, 1.793, 0.294], [0.0, 1.793, 2.193], [-7.765, -0.897, 2.193], [-9.318, 1.793, 2.193], [-4.659, -0.897, 2.193], [-6.212, 1.793, 2.193], [-1.553, 4.483, 2.193], [-3.106, 1.793, 2.193], [-9.318, 0.0, 2.781], [-6.212, 0.0, 2.781], [-7.765, 2.69, 2.781], [-3.106, 0.0, 2.781], [-4.659, 2.69, 2.781], [0.0, 0.0, 2.781], [-1.553, 2.69, 2.781], [-9.315, 0.0, 4.681], [-6.21, -0.004, 4.69], [-7.765, 2.687, 4.682], [-3.109, 0.001, 4.684], [-4.658, 2.691, 4.684], [0.001, 0.001, 4.678], [-1.558, 2.691, 4.686], [0.001, 1.795, 5.26], [-7.766, -0.902, 5.27], [-9.319, 1.794, 5.267], [-4.656, -0.9, 5.281], [-6.21, 1.794, 5.267], [-1.553, 4.489, 5.264], [-3.112, 1.791, 5.275], [-10.87, -0.888, 7.154], [-1.549, 4.498, 7.161], [-6.209, 1.791, 7.166], [-9.324, 1.794, 7.169], [-7.769, -0.91, 7.174], [-3.115, 1.788, 7.184], [-4.651, -0.904, 7.195], [-1.553, 2.702, 7.727], [-6.217, -0.0, 7.75], [-9.32, 0.001, 7.752], [-10.87, -2.672, 7.756], [-7.764, 2.67, 7.764], [-3.093, -0.004, 7.782], [-4.668, 2.679, 7.787], [-1.557, 2.724, 9.604], [-6.234, -0.01, 9.636], [-9.318, 0.004, 9.66], [-0.0, 0.056, 9.666], [-7.77, 2.639, 9.673], [-3.08, -0.01, 9.708], [-4.667, 2.676, 9.722], [-7.779, -0.922, 10.221], [-4.662, -0.89, 10.253], [-3.086, 1.798, 10.275], [-0.029, 1.852, 10.261], [-1.51, 4.481, 10.304], [-9.352, 1.8, 10.296], [-6.212, 1.755, 10.358], [-10.695, 1.078, 12.468], [-1.937, 2.17, 12.504], [-5.335, -0.067, 12.521], [-7.383, 3.612, 12.57], [-4.74, 2.512, 13.408], [-10.162, -1.633, 13.555], [-7.908, 0.98, 13.844], [-2.431, -0.433, 13.868], [-10.744, 1.241, 14.928], [-2.136, 2.268, 14.943], [-5.275, -0.055, 14.955], [-7.565, -1.715, 14.996], [-6.128, 2.005, 16.112], [-0.718, 0.627, 16.113], [-3.909, 3.637, 16.115], [-9.357, -0.384, 16.129], [-3.535, 0.94, 17.186], [-8.966, 2.292, 17.14], [-1.334, 3.522, 17.536], [-6.743, -0.485, 17.549], [-0.949, 0.828, 18.575], [-6.351, 2.192, 18.588], [-9.597, -0.208, 18.582], [-4.154, 3.837, 18.6], [-4.984, 0.534, 19.828], [-10.386, 1.879, 19.73], [-2.748, 2.163, 19.774], [-8.158, -1.836, 19.743], [-2.362, -0.536, 20.736], [-7.82, 0.865, 20.766], [-0.151, 2.041, 21.2], [-5.588, 3.419, 21.259]]}}, {"contact_face": "(112)", "contact_strains_percent": [5.9, -3.2], "area_angstrom2": 41.8, "formula": "Al44Ga18N45Sc12", "electron_barrier_eV": 2.49, "hole_barrier_eV": 3.12, "interface_energy_J_per_m2": 1.31, "rough_electron_barrier_at_the_opposite_face_eV": 2.24, "k_mesh": [6, 4, 1], "largest_force_eV_per_angstrom": 0.103, "relaxation_settled": true, "thickest_mixed_layer_angstrom": 0.0, "contact_atoms": 30, "contact_atoms_over_3.6_angstrom_from_the_semiconductors": 19, "structure_from_the_learned_potential": {"lattice_angstrom": [[0.0, 5.38, 0.0], [-7.765, -2.69, 0.0], [-2.194, -2.733, 35.838]], "species": ["Sc", "Ga", "Ga", "Ga", "Ga", "Sc", "Sc", "Sc", "N", "N", "N", "N", "N", "Al", "Al", "Al", "Al", "Al", "N", "N", "N", "N", "N", "Al", "Al", "Al", "Al", "Al", "N", "N", "N", "N", "N", "Al", "Al", "Al", "Al", "Al", "N", "N", "N", "N", "N", "Al", "Al", "Al", "Al", "Al", "N", "N", "N", "N", "N", "Al", "Al", "Al", "Al", "Al", "N", "N", "N", "N", "N", "Al", "Al", "Al", "Al", "Al", "N", "N", "N", "N", "N", "Al", "Al", "Al", "Al", "Al", "N", "N", "N", "N", "N", "Al", "Al", "Al", "Al", "Al", "N", "N", "N", "N", "N", "Al", "Al", "Al", "Al", "Sc", "Ga", "Ga", "Ga", "Sc", "Sc", "Ga", "Ga", "Ga", "Sc", "Ga", "Sc", "Ga", "Ga", "Ga", "Sc", "Ga", "Sc", "Ga", "Ga", "Ga", "Sc"], "cartesian_positions_angstrom": [[-3.377, 2.129, -14.747], [-0.158, 2.183, -14.67], [-6.127, 1.224, -14.02], [-2.954, 4.312, -13.191], [-1.486, 1.01, -12.855], [-6.322, -1.777, -12.264], [-0.43, 3.566, -11.985], [-4.411, 0.958, -11.772], [-6.195, -0.071, -10.502], [-7.735, 2.626, -10.369], [-4.7, 2.608, -10.362], [-1.494, 2.79, -10.228], [-3.188, 0.092, -10.202], [-0.008, 1.741, -9.7], [-4.658, -0.977, -9.677], [-6.241, 1.732, -9.651], [-1.609, 4.574, -9.638], [-3.034, 1.881, -9.614], [-7.75, -0.913, -7.813], [-4.677, -0.921, -7.8], [-6.213, 1.76, -7.789], [-1.556, 4.514, -7.765], [-3.1, 1.826, -7.754], [-3.121, 0.011, -7.174], [-1.534, 2.707, -7.171], [-6.213, -0.023, -7.16], [-7.761, 2.686, -7.16], [-4.667, 2.68, -7.153], [-6.212, -0.005, -5.283], [-3.114, -0.0, -5.288], [-4.664, 2.687, -5.278], [0.004, -0.0, -5.282], [-1.545, 2.691, -5.286], [-0.0, 1.792, -4.667], [-4.659, -0.899, -4.668], [-6.213, 1.789, -4.667], [-1.556, 4.485, -4.676], [-3.103, 1.794, -4.676], [0.0, 1.793, -2.781], [-4.659, -0.897, -2.781], [-6.212, 1.793, -2.781], [-1.553, 4.483, -2.781], [-3.106, 1.793, -2.781], [-6.212, 0.0, -2.193], [-3.106, 0.0, -2.193], [-4.659, 2.69, -2.193], [0.0, 0.0, -2.193], [-1.553, 2.69, -2.193], [-6.212, 0.0, -0.294], [-3.106, 0.0, -0.294], [-4.659, 2.69, -0.294], [0.0, 0.0, -0.294], [-1.553, 2.69, -0.294], [0.0, 1.793, 0.294], [-4.659, -0.897, 0.294], [-6.212, 1.793, 0.294], [-1.553, 4.483, 0.294], [-3.106, 1.793, 0.294], [0.0, 1.793, 2.193], [-4.659, -0.897, 2.193], [-6.212, 1.793, 2.193], [-1.553, 4.483, 2.193], [-3.106, 1.793, 2.193], [-6.212, 0.0, 2.781], [-3.106, 0.0, 2.781], [-4.659, 2.69, 2.781], [0.0, 0.0, 2.781], [-1.553, 2.69, 2.781], [-6.212, -0.002, 4.692], [-3.106, 0.0, 4.687], [-4.658, 2.688, 4.691], [-0.0, 0.0, 4.686], [-1.554, 2.692, 4.693], [-0.002, 1.792, 5.262], [-4.655, -0.898, 5.259], [-6.215, 1.794, 5.257], [-1.553, 4.488, 5.264], [-3.105, 1.791, 5.266], [-6.216, 1.792, 7.174], [-7.766, -0.898, 7.177], [-4.652, -0.904, 7.178], [-1.553, 4.498, 7.179], [-3.104, 1.79, 7.186], [-6.208, -0.003, 7.714], [-1.55, 2.709, 7.734], [-4.663, 2.682, 7.725], [-7.765, 2.69, 7.758], [-3.106, -0.004, 7.763], [-1.548, 2.687, 9.636], [-6.209, -0.007, 9.642], [-4.658, 2.67, 9.672], [-7.686, -2.655, 9.686], [-3.188, 0.021, 9.692], [-0.003, 1.817, 10.192], [-3.081, 1.807, 10.188], [-6.196, 1.761, 10.258], [-4.692, -0.934, 10.238], [-1.545, 4.537, 10.645], [-1.582, 1.63, 12.564], [-7.272, 0.607, 12.646], [-3.735, 3.368, 12.855], [-4.288, 0.638, 12.933], [-6.593, -2.114, 13.454], [-1.717, 4.766, 13.758], [-6.356, 0.432, 15.011], [-4.446, 2.11, 15.23], [-1.431, 2.02, 15.39], [-0.613, 4.69, 16.034], [-3.662, -0.68, 15.99], [-6.514, -1.731, 16.335], [-3.495, 1.772, 17.544], [-1.614, 3.37, 17.967], [-6.333, 0.734, 17.945], [-5.441, 3.4, 18.582], [-0.74, 0.676, 18.682], [-3.585, -0.325, 18.94], [-0.479, 3.158, 20.199], [-6.464, 2.164, 20.606], [-3.306, 2.163, 20.434]]}, "structure_relaxed_in_r2scan": {"lattice_angstrom": [[0.0, 5.38, 0.0], [-7.765, -2.69, 0.0], [-2.202, -2.768, 35.864]], "species": ["Sc", "Ga", "Ga", "Ga", "Ga", "Sc", "Sc", "Sc", "N", "N", "N", "N", "N", "Al", "Al", "Al", "Al", "Al", "N", "N", "N", "N", "N", "Al", "Al", "Al", "Al", "Al", "N", "N", "N", "N", "N", "Al", "Al", "Al", "Al", "Al", "N", "N", "N", "N", "N", "Al", "Al", "Al", "Al", "Al", "N", "N", "N", "N", "N", "Al", "Al", "Al", "Al", "Al", "N", "N", "N", "N", "N", "Al", "Al", "Al", "Al", "Al", "N", "N", "N", "N", "N", "Al", "Al", "Al", "Al", "Al", "N", "N", "N", "N", "N", "Al", "Al", "Al", "Al", "Al", "N", "N", "N", "N", "N", "Al", "Al", "Al", "Al", "Sc", "Ga", "Ga", "Ga", "Sc", "Sc", "Ga", "Ga", "Ga", "Sc", "Ga", "Sc", "Ga", "Ga", "Ga", "Sc", "Ga", "Sc", "Ga", "Ga", "Ga", "Sc"], "cartesian_positions_angstrom": [[-3.352, 2.116, -14.77], [-0.138, 2.155, -14.703], [-6.133, 1.172, -13.98], [-2.981, 4.296, -13.191], [-1.438, 0.957, -12.892], [-6.346, -1.791, -12.256], [-0.466, 3.52, -12.015], [-4.384, 0.943, -11.788], [-6.193, -0.07, -10.45], [-7.731, 2.628, -10.318], [-4.696, 2.613, -10.329], [-1.501, 2.786, -10.169], [-3.18, 0.091, -10.148], [-0.009, 1.746, -9.706], [-4.658, -0.973, -9.677], [-6.235, 1.726, -9.66], [-1.599, 4.572, -9.638], [-3.042, 1.884, -9.61], [-7.749, -0.909, -7.789], [-4.678, -0.92, -7.774], [-6.212, 1.759, -7.766], [-1.556, 4.521, -7.738], [-3.104, 1.83, -7.726], [-3.123, 0.015, -7.19], [-1.533, 2.712, -7.188], [-6.214, -0.022, -7.164], [-7.758, 2.69, -7.17], [-4.67, 2.682, -7.158], [-6.213, -0.002, -5.27], [-3.115, 0.002, -5.279], [-4.665, 2.69, -5.265], [0.005, 0.002, -5.271], [-1.544, 2.693, -5.278], [-0.0, 1.793, -4.677], [-4.659, -0.896, -4.676], [-6.214, 1.791, -4.675], [-1.555, 4.486, -4.688], [-3.103, 1.795, -4.687], [0.0, 1.793, -2.781], [-4.659, -0.897, -2.781], [-6.212, 1.793, -2.781], [-1.553, 4.483, -2.781], [-3.106, 1.793, -2.781], [-6.212, 0.0, -2.193], [-3.106, 0.0, -2.193], [-4.659, 2.69, -2.193], [0.0, 0.0, -2.193], [-1.553, 2.69, -2.193], [-6.212, 0.0, -0.294], [-3.106, 0.0, -0.294], [-4.659, 2.69, -0.294], [0.0, 0.0, -0.294], [-1.553, 2.69, -0.294], [0.0, 1.793, 0.294], [-4.659, -0.897, 0.294], [-6.212, 1.793, 0.294], [-1.553, 4.483, 0.294], [-3.106, 1.793, 0.294], [0.0, 1.793, 2.193], [-4.659, -0.897, 2.193], [-6.212, 1.793, 2.193], [-1.553, 4.483, 2.193], [-3.106, 1.793, 2.193], [-6.212, 0.0, 2.781], [-3.106, 0.0, 2.781], [-4.659, 2.69, 2.781], [0.0, 0.0, 2.781], [-1.553, 2.69, 2.781], [-6.211, 0.003, 4.682], [-3.107, 0.006, 4.679], [-4.659, 2.692, 4.68], [0.001, 0.005, 4.677], [-1.554, 2.696, 4.684], [-0.0, 1.796, 5.269], [-4.656, -0.895, 5.267], [-6.214, 1.798, 5.269], [-1.552, 4.494, 5.27], [-3.107, 1.797, 5.273], [-6.214, 1.798, 7.169], [-7.765, -0.89, 7.166], [-4.655, -0.9, 7.167], [-1.551, 4.509, 7.169], [-3.109, 1.801, 7.175], [-6.207, 0.002, 7.741], [-1.551, 2.717, 7.742], [-4.664, 2.69, 7.763], [-7.762, 2.699, 7.782], [-3.11, 0.004, 7.774], [-1.545, 2.696, 9.613], [-6.212, -0.009, 9.638], [-4.653, 2.675, 9.687], [-7.68, -2.648, 9.683], [-3.191, 0.029, 9.672], [-0.011, 1.823, 10.23], [-3.063, 1.81, 10.214], [-6.194, 1.757, 10.283], [-4.692, -0.925, 10.284], [-1.551, 4.542, 10.646], [-1.579, 1.652, 12.563], [-7.271, 0.602, 12.643], [-3.73, 3.37, 12.892], [-4.29, 0.629, 12.97], [-6.52, -2.132, 13.464], [-1.671, 4.768, 13.727], [-6.364, 0.39, 15.006], [-4.48, 2.049, 15.294], [-1.45, 1.969, 15.388], [-0.632, 4.656, 16.036], [-3.658, -0.721, 15.968], [-6.543, -1.77, 16.365], [-3.499, 1.712, 17.57], [-1.622, 3.309, 17.978], [-6.354, 0.688, 17.958], [-5.453, 3.345, 18.6], [-0.744, 0.63, 18.683], [-3.594, -0.385, 18.95], [-0.483, 3.084, 20.229], [-6.489, 2.119, 20.632], [-3.312, 2.094, 20.474]]}}, {"contact_face": "(011)", "contact_strains_percent": [4.8, 1.3], "area_angstrom2": 66.8, "formula": "Al72Ga42N72Sc21", "electron_barrier_eV": 2.27, "hole_barrier_eV": 3.34, "interface_energy_J_per_m2": 1.73, "rough_electron_barrier_at_the_opposite_face_eV": 2.81, "k_mesh": [4, 4, 1], "largest_force_eV_per_angstrom": 0.119, "relaxation_settled": true, "thickest_mixed_layer_angstrom": 0.0, "contact_atoms": 63, "contact_atoms_over_3.6_angstrom_from_the_semiconductors": 45, "structure_from_the_learned_potential": {"lattice_angstrom": [[-1.553, 8.069, 0.0], [-7.765, -2.69, 0.0], [-2.083, -2.368, 40.384]], "species": ["Sc", "Ga", "Sc", "Sc", "Ga", "Ga", "Ga", "Ga", "Ga", "Ga", "Ga", "Ga", "Ga", "Sc", "Ga", "Ga", "Sc", "Sc", "N", "N", "N", "N", "N", "N", "N", "N", "Al", "Al", "Al", "Al", "Al", "Al", "Al", "Al", "N", "N", "N", "N", "N", "N", "N", "N", "Al", "Al", "Al", "Al", "Al", "Al", "Al", "Al", "N", "N", "N", "N", "N", "N", "N", "N", "Al", "Al", "Al", "Al", "Al", "Al", "Al", "Al", "N", "N", "N", "N", "N", "N", "N", "N", "Al", "Al", "Al", "Al", "Al", "Al", "Al", "Al", "N", "N", "N", "N", "N", "N", "N", "N", "Al", "Al", "Al", "Al", "Al", "Al", "Al", "Al", "N", "N", "N", "N", "N", "N", "N", "N", "Al", "Al", "Al", "Al", "Al", "Al", "Al", "Al", "N", "N", "N", "N", "N", "N", "N", "N", "Al", "Al", "Al", "Al", "Al", "Al", "Al", "Al", "N", "N", "N", "N", "N", "N", "N", "N", "Al", "Al", "Al", "Al", "Al", "Al", "Al", "Al", "N", "N", "N", "N", "N", "N", "N", "N", "Al", "Al", "Al", "Al", "Al", "Al", "Al", "Al", "Ga", "Ga", "Ga", "Ga", "Ga", "Ga", "Sc", "Sc", "Sc", "Ga", "Sc", "Sc", "Ga", "Ga", "Sc", "Ga", "Ga", "Ga", "Ga", "Ga", "Ga", "Ga", "Ga", "Ga", "Sc", "Sc", "Sc", "Sc", "Sc", "Sc", "Ga", "Ga", "Ga", "Ga", "Ga", "Ga", "Ga", "Ga", "Ga", "Ga", "Ga", "Ga", "Sc", "Sc", "Sc"], "cartesian_positions_angstrom": [[-3.734, 0.372, -15.375], [-2.736, 6.963, -15.293], [-7.421, 4.881, -15.287], [-1.722, 3.994, -15.288], [-4.787, 3.336, -15.22], [-6.832, -0.208, -15.22], [-6.935, 2.214, -14.37], [-4.786, 5.69, -14.206], [-1.104, 1.306, -14.204], [-1.211, 6.08, -13.366], [-5.381, -1.247, -13.284], [-3.156, 2.598, -13.282], [-5.14, 1.177, -12.804], [-2.682, -0.243, -12.358], [-7.422, -2.462, -12.253], [-3.134, 4.97, -12.252], [-7.816, 0.739, -11.78], [-6.109, 3.702, -11.777], [-7.681, 2.638, -10.398], [-3.101, -0.006, -10.34], [-6.213, 5.277, -10.298], [-1.468, 2.736, -10.296], [-9.305, 5.375, -10.273], [-3.097, 5.366, -10.272], [-4.728, 2.763, -10.255], [-6.315, 0.017, -10.254], [-4.715, -0.931, -9.794], [-3.107, 1.854, -9.794], [-3.102, 7.167, -9.668], [-1.535, 4.513, -9.646], [-7.786, 4.448, -9.646], [-6.163, 1.761, -9.584], [-4.633, 4.508, -9.575], [-7.778, -0.936, -9.573], [-4.67, -0.905, -7.854], [-3.106, 1.805, -7.853], [-3.104, 7.17, -7.796], [-1.543, 4.5, -7.775], [-7.776, 4.464, -7.775], [-6.209, 1.79, -7.726], [-4.646, 4.499, -7.723], [-7.774, -0.919, -7.722], [-3.124, 0.009, -7.227], [-6.219, 5.392, -7.178], [-1.569, 2.688, -7.178], [-6.203, -0.017, -7.168], [-4.641, 2.688, -7.168], [-3.096, 5.391, -7.141], [-1.56, 8.053, -7.141], [-7.757, 2.684, -7.136], [-6.207, -0.007, -5.278], [-7.764, 2.688, -5.262], [-3.111, 0.001, -5.314], [-4.651, 2.687, -5.279], [-6.217, 5.383, -5.286], [-0.003, -0.008, -5.266], [-1.56, 2.691, -5.286], [-3.102, 5.384, -5.266], [-7.766, -0.896, -4.679], [-1.554, 4.48, -4.667], [-4.656, -0.897, -4.677], [-6.206, 1.788, -4.676], [-7.764, 4.483, -4.667], [-3.115, 7.177, -4.673], [-3.106, 1.789, -4.677], [-4.661, 4.482, -4.679], [-7.765, -0.897, -2.781], [-1.553, 4.483, -2.781], [-4.659, -0.897, -2.781], [-6.212, 1.793, -2.781], [-7.765, 4.483, -2.781], [-3.106, 7.173, -2.781], [-3.106, 1.793, -2.781], [-4.659, 4.483, -2.781], [-6.212, 0.0, -2.193], [-7.765, 2.69, -2.193], [-3.106, 0.0, -2.193], [-4.659, 2.69, -2.193], [-6.212, 5.38, -2.193], [0.0, 0.0, -2.193], [-1.553, 2.69, -2.193], [-3.106, 5.38, -2.193], [-6.212, 0.0, -0.294], [-7.765, 2.69, -0.294], [-3.106, 0.0, -0.294], [-4.659, 2.69, -0.294], [-6.212, 5.38, -0.294], [0.0, 0.0, -0.294], [-1.553, 2.69, -0.294], [-3.106, 5.38, -0.294], [-7.765, -0.897, 0.294], [-1.553, 4.483, 0.294], [-4.659, -0.897, 0.294], [-6.212, 1.793, 0.294], [-7.765, 4.483, 0.294], [-3.106, 7.173, 0.294], [-3.106, 1.793, 0.294], [-4.659, 4.483, 0.294], [-7.765, -0.897, 2.193], [-1.553, 4.483, 2.193], [-4.659, -0.897, 2.193], [-6.212, 1.793, 2.193], [-7.765, 4.483, 2.193], [-3.106, 7.173, 2.193], [-3.106, 1.793, 2.193], [-4.659, 4.483, 2.193], [-6.212, 0.0, 2.781], [-7.765, 2.69, 2.781], [-3.106, 0.0, 2.781], [-4.659, 2.69, 2.781], [-6.212, 5.38, 2.781], [0.0, 0.0, 2.781], [-1.553, 2.69, 2.781], [-3.106, 5.38, 2.781], [-6.21, 0.003, 4.688], [-7.764, 2.688, 4.692], [-3.104, 0.001, 4.692], [-4.66, 2.693, 4.693], [-6.205, 5.376, 4.69], [-0.001, -0.002, 4.688], [-1.557, 2.692, 4.692], [-3.11, 5.379, 4.693], [-7.765, -0.896, 5.248], [-1.557, 4.488, 5.259], [-4.658, -0.9, 5.253], [-6.209, 1.795, 5.265], [-7.761, 4.484, 5.253], [-3.106, 7.17, 5.265], [-3.112, 1.795, 5.259], [-4.656, 4.481, 5.277], [-7.766, -0.894, 7.155], [-7.758, 4.488, 7.162], [-4.659, -0.902, 7.162], [-1.558, 4.492, 7.179], [-3.115, 1.796, 7.18], [-6.206, 1.797, 7.192], [-3.105, 7.168, 7.191], [-4.648, 4.478, 7.22], [-1.552, 2.691, 7.704], [-7.768, 2.702, 7.722], [-7.755, -2.683, 7.72], [-6.212, -0.01, 7.72], [-3.116, -0.001, 7.722], [-6.215, 5.383, 7.745], [-4.656, 2.683, 7.773], [-3.097, 5.383, 7.772], [-1.554, 2.692, 9.613], [-7.752, -2.675, 9.63], [-6.218, -0.019, 9.631], [-7.779, 2.716, 9.637], [-3.135, 0.0, 9.638], [-6.222, 5.386, 9.666], [-3.088, 5.389, 9.762], [-4.658, 2.67, 9.764], [-3.107, 7.232, 10.227], [-6.265, 1.764, 10.229], [-7.781, -0.888, 10.234], [-3.064, 1.778, 10.252], [-1.518, 4.456, 10.253], [-7.78, 4.5, 10.266], [-4.68, -0.892, 10.266], [-4.673, 4.492, 10.302], [-1.683, 0.389, 12.561], [-7.381, 1.284, 12.563], [-5.39, 4.919, 12.722], [-1.959, 2.939, 12.805], [-4.038, -0.625, 12.956], [-7.676, 3.83, 12.96], [-4.82, 2.219, 13.127], [-2.767, 5.772, 13.129], [-6.862, -1.404, 13.281], [-3.153, 3.627, 15.142], [-7.974, 1.617, 15.195], [-2.271, 0.735, 15.194], [-8.843, 4.51, 15.216], [-5.211, 0.042, 15.217], [-5.918, 5.221, 15.299], [-5.187, 2.42, 16.081], [-3.128, 5.991, 16.081], [-7.281, -1.165, 16.1], [-7.247, 3.577, 17.262], [-3.605, -0.874, 17.261], [-1.561, 2.706, 17.241], [-3.64, 1.524, 18.095], [-1.576, 5.1, 18.093], [-7.26, 5.997, 18.087], [-4.567, 4.443, 18.188], [-0.952, -0.035, 18.194], [-6.646, 0.862, 18.194], [-7.665, 3.836, 20.109], [-4.036, -0.637, 20.108], [-1.963, 2.943, 20.111], [-7.044, -1.297, 20.194], [-4.974, 2.293, 20.21], [-2.905, 5.874, 20.21], [-5.003, 4.698, 21.047], [-1.366, 0.207, 21.062], [-7.061, 1.104, 21.062], [-7.046, 5.876, 22.183], [-3.419, 1.392, 22.204], [-1.348, 4.979, 22.205], [-3.451, 3.802, 23.036], [-9.13, 4.688, 23.071], [-5.504, 0.21, 23.069], [-4.387, 6.749, 23.192], [-0.765, 2.25, 23.168], [-6.469, 3.14, 23.192]]}, "structure_relaxed_in_r2scan": {"lattice_angstrom": [[-1.553, 8.069, 0.0], [-7.765, -2.69, 0.0], [-2.104, -2.361, 40.441]], "species": ["Sc", "Ga", "Sc", "Sc", "Ga", "Ga", "Ga", "Ga", "Ga", "Ga", "Ga", "Ga", "Ga", "Sc", "Ga", "Ga", "Sc", "Sc", "N", "N", "N", "N", "N", "N", "N", "N", "Al", "Al", "Al", "Al", "Al", "Al", "Al", "Al", "N", "N", "N", "N", "N", "N", "N", "N", "Al", "Al", "Al", "Al", "Al", "Al", "Al", "Al", "N", "N", "N", "N", "N", "N", "N", "N", "Al", "Al", "Al", "Al", "Al", "Al", "Al", "Al", "N", "N", "N", "N", "N", "N", "N", "N", "Al", "Al", "Al", "Al", "Al", "Al", "Al", "Al", "N", "N", "N", "N", "N", "N", "N", "N", "Al", "Al", "Al", "Al", "Al", "Al", "Al", "Al", "N", "N", "N", "N", "N", "N", "N", "N", "Al", "Al", "Al", "Al", "Al", "Al", "Al", "Al", "N", "N", "N", "N", "N", "N", "N", "N", "Al", "Al", "Al", "Al", "Al", "Al", "Al", "Al", "N", "N", "N", "N", "N", "N", "N", "N", "Al", "Al", "Al", "Al", "Al", "Al", "Al", "Al", "N", "N", "N", "N", "N", "N", "N", "N", "Al", "Al", "Al", "Al", "Al", "Al", "Al", "Al", "Ga", "Ga", "Ga", "Ga", "Ga", "Ga", "Sc", "Sc", "Sc", "Ga", "Sc", "Sc", "Ga", "Ga", "Sc", "Ga", "Ga", "Ga", "Ga", "Ga", "Ga", "Ga", "Ga", "Ga", "Sc", "Sc", "Sc", "Sc", "Sc", "Sc", "Ga", "Ga", "Ga", "Ga", "Ga", "Ga", "Ga", "Ga", "Ga", "Ga", "Ga", "Ga", "Sc", "Sc", "Sc"], "cartesian_positions_angstrom": [[-3.788, 0.4, -15.375], [-2.763, 6.979, -15.279], [-7.465, 4.884, -15.298], [-1.747, 4.029, -15.299], [-4.793, 3.362, -15.226], [-6.856, -0.212, -15.227], [-6.957, 2.228, -14.412], [-4.848, 5.727, -14.224], [-1.166, 1.343, -14.227], [-1.213, 6.082, -13.321], [-5.422, -1.221, -13.267], [-3.202, 2.623, -13.267], [-5.166, 1.193, -12.805], [-2.698, -0.227, -12.356], [-7.447, -2.442, -12.245], [-3.162, 4.986, -12.245], [-7.821, 0.691, -11.831], [-6.07, 3.734, -11.825], [-7.684, 2.645, -10.361], [-3.099, -0.004, -10.323], [-6.205, 5.282, -10.266], [-1.465, 2.732, -10.267], [-9.298, 5.381, -10.229], [-3.097, 5.361, -10.23], [-4.724, 2.765, -10.202], [-6.309, 0.019, -10.202], [-4.715, -0.926, -9.801], [-3.109, 1.856, -9.801], [-3.096, 7.167, -9.673], [-1.525, 4.511, -9.654], [-7.776, 4.446, -9.651], [-6.171, 1.769, -9.595], [-4.633, 4.506, -9.565], [-7.771, -0.93, -9.565], [-4.665, -0.905, -7.829], [-3.102, 1.802, -7.829], [-3.104, 7.171, -7.777], [-1.538, 4.497, -7.754], [-7.77, 4.463, -7.753], [-6.21, 1.792, -7.71], [-4.644, 4.501, -7.696], [-7.773, -0.918, -7.695], [-3.12, 0.008, -7.228], [-6.216, 5.393, -7.182], [-1.567, 2.687, -7.182], [-6.201, -0.014, -7.18], [-4.642, 2.687, -7.18], [-3.092, 5.392, -7.15], [-1.557, 8.051, -7.149], [-7.754, 2.683, -7.139], [-6.206, -0.007, -5.271], [-7.762, 2.688, -5.25], [-3.109, 0.002, -5.3], [-4.65, 2.688, -5.271], [-6.217, 5.383, -5.274], [-0.002, -0.009, -5.258], [-1.559, 2.693, -5.274], [-3.099, 5.386, -5.258], [-7.765, -0.896, -4.69], [-1.552, 4.482, -4.675], [-4.655, -0.895, -4.685], [-6.203, 1.788, -4.686], [-7.763, 4.483, -4.675], [-3.113, 7.177, -4.681], [-3.105, 1.79, -4.685], [-4.659, 4.483, -4.69], [-7.765, -0.897, -2.781], [-1.553, 4.483, -2.781], [-4.659, -0.897, -2.781], [-6.212, 1.793, -2.781], [-7.765, 4.483, -2.781], [-3.106, 7.173, -2.781], [-3.106, 1.793, -2.781], [-4.659, 4.483, -2.781], [-6.212, 0.0, -2.193], [-7.765, 2.69, -2.193], [-3.106, 0.0, -2.193], [-4.659, 2.69, -2.193], [-6.212, 5.38, -2.193], [0.0, 0.0, -2.193], [-1.553, 2.69, -2.193], [-3.106, 5.38, -2.193], [-6.212, 0.0, -0.294], [-7.765, 2.69, -0.294], [-3.106, 0.0, -0.294], [-4.659, 2.69, -0.294], [-6.212, 5.38, -0.294], [0.0, 0.0, -0.294], [-1.553, 2.69, -0.294], [-3.106, 5.38, -0.294], [-7.765, -0.897, 0.294], [-1.553, 4.483, 0.294], [-4.659, -0.897, 0.294], [-6.212, 1.793, 0.294], [-7.765, 4.483, 0.294], [-3.106, 7.173, 0.294], [-3.106, 1.793, 0.294], [-4.659, 4.483, 0.294], [-7.765, -0.897, 2.193], [-1.553, 4.483, 2.193], [-4.659, -0.897, 2.193], [-6.212, 1.793, 2.193], [-7.765, 4.483, 2.193], [-3.106, 7.173, 2.193], [-3.106, 1.793, 2.193], [-4.659, 4.483, 2.193], [-6.212, 0.0, 2.781], [-7.765, 2.69, 2.781], [-3.106, 0.0, 2.781], [-4.659, 2.69, 2.781], [-6.212, 5.38, 2.781], [0.0, 0.0, 2.781], [-1.553, 2.69, 2.781], [-3.106, 5.38, 2.781], [-6.209, 0.002, 4.68], [-7.763, 2.687, 4.684], [-3.103, 0.0, 4.684], [-4.659, 2.693, 4.686], [-6.204, 5.375, 4.683], [-0.0, -0.004, 4.68], [-1.556, 2.691, 4.683], [-3.109, 5.378, 4.686], [-7.764, -0.897, 5.254], [-1.556, 4.486, 5.268], [-4.657, -0.901, 5.26], [-6.208, 1.794, 5.272], [-7.76, 4.483, 5.26], [-3.105, 7.169, 5.272], [-3.11, 1.794, 5.268], [-4.654, 4.48, 5.287], [-7.764, -0.897, 7.145], [-7.756, 4.485, 7.152], [-4.657, -0.905, 7.152], [-1.558, 4.489, 7.17], [-3.113, 1.794, 7.17], [-6.206, 1.795, 7.181], [-3.105, 7.166, 7.18], [-4.649, 4.477, 7.21], [-1.549, 2.687, 7.731], [-7.767, 2.699, 7.746], [-7.752, -2.686, 7.739], [-6.209, -0.013, 7.74], [-3.116, -0.004, 7.745], [-6.216, 5.382, 7.769], [-4.656, 2.679, 7.796], [-3.096, 5.382, 7.796], [-1.548, 2.687, 9.615], [-7.748, -2.682, 9.628], [-6.211, -0.018, 9.63], [-7.774, 2.712, 9.637], [-3.13, -0.003, 9.636], [-6.224, 5.387, 9.669], [-3.088, 5.393, 9.752], [-4.66, 2.668, 9.754], [-3.103, 7.239, 10.254], [-6.267, 1.758, 10.254], [-7.776, -0.892, 10.263], [-3.058, 1.777, 10.276], [-1.517, 4.45, 10.276], [-7.781, 4.494, 10.297], [-4.676, -0.888, 10.297], [-4.674, 4.493, 10.307], [-1.708, 0.397, 12.562], [-7.399, 1.301, 12.567], [-5.351, 4.896, 12.73], [-1.948, 2.932, 12.832], [-4.03, -0.662, 12.976], [-7.642, 3.84, 12.978], [-4.821, 2.202, 13.167], [-2.753, 5.784, 13.17], [-6.873, -1.398, 13.263], [-3.151, 3.626, 15.143], [-7.961, 1.616, 15.224], [-2.263, 0.726, 15.222], [-8.831, 4.506, 15.221], [-5.201, 0.035, 15.22], [-5.91, 5.218, 15.302], [-5.198, 2.42, 16.071], [-3.132, 6.002, 16.071], [-7.283, -1.162, 16.08], [-7.247, 3.578, 17.294], [-3.605, -0.872, 17.294], [-1.562, 2.708, 17.27], [-3.654, 1.534, 18.11], [-1.59, 5.108, 18.109], [-7.27, 6.004, 18.094], [-4.563, 4.441, 18.221], [-0.948, -0.034, 18.24], [-6.644, 0.858, 18.24], [-7.676, 3.845, 20.12], [-4.049, -0.633, 20.12], [-1.973, 2.947, 20.125], [-7.068, -1.284, 20.226], [-4.987, 2.296, 20.241], [-2.917, 5.882, 20.241], [-5.02, 4.706, 21.067], [-1.388, 0.218, 21.094], [-7.083, 1.115, 21.094], [-7.072, 5.891, 22.215], [-3.439, 1.398, 22.235], [-1.365, 4.991, 22.236], [-3.464, 3.808, 23.08], [-9.147, 4.694, 23.115], [-5.52, 0.218, 23.114], [-4.423, 6.761, 23.248], [-0.792, 2.265, 23.22], [-6.501, 3.162, 23.249]]}}], "notes_on_the_results": {"notes": ["the search could add or remove atoms at the chemical potentials given, as if from a reservoir, and the interface energy includes what that gained; had the two crystals been their only source, with pure elements left over, the same cells would give 2.00 J/m², or less if those elements reacted in turn"]}, "run_times": ["structure search with the learned potential PET-MAD, 4 runs (119 to 207 atoms): 664 to 1,353 s each on 16 vCPUs (AMD EPYC, Intel Xeon).", "r²SCAN relaxation in our DFT code, 4 runs (119 to 207 atoms): 159 to 248 s each on 16 vCPUs (AMD EPYC, Intel Xeon).", "r²SCAN single point in our DFT code (120 atoms): 287 s on 16 vCPUs (Intel Xeon).", "r²SCAN single point in our DFT code, 3 runs (119 to 207 atoms): 85 to 301 s each on 16 vCPUs (AMD EPYC, Intel Xeon)."]}